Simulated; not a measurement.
{"formula": "TbPdZn", "space_group": "P-62m", "property": "plasma frequency and Fermi velocity", "method": {"name": "r²SCAN", "program": "Our DFT code and BoltzTraP2 26.3.1", "known_error": "In our tests on 28 metals, its plasma frequencies missed the measured ones by 13% in the median and were mostly too high, most of all in the magnets Fe and FeSn, at 1.7 and 2.6 times the measured."}, "notes": ["BoltzTraP2 interpolated the bands from 666 irreducible k-points. The sums over the Fermi surface are at 300 K, without spin–orbit coupling. The plasma frequency is Drude's, unscreened. All electrons are taken to have one mean free path λ, which isn't calculated. Correlations that make electrons heavier are left out.", "The remaining notes are on the crystal's structure and ground state.", "A real form can lie above another if it is made at high pressure or temperature. DFT can also misrank two forms, as r²SCAN puts rutile above anatase, and hcp Co above bcc.", "Tb is calculated as trivalent, with its 4f electrons held in the core, so their moment and levels are left out. Its PAW file is pslibrary's, regenerated with an added f projector that was set by agreement with VASP."], "caution": "The crystal's structure or ground state is in some doubt; see the notes after the results.", "values": {"plasma_frequency_eV": 3.77, "rms_fermi_velocity_1e5_m_per_s": 3.88, "resistivity_times_mean_free_path_1e-16_ohm_m2": 14.9, "lowest_plasma_frequency_eV": 3.21, "highest_plasma_frequency_eV": 4.7, "resistivity_times_mean_free_path_along_best_axis_1e-16_ohm_m2": 9.75, "resistivity_times_mean_free_path_along_worst_axis_1e-16_ohm_m2": 20.1}, "structure": {"cell": {"a": 7.26, "c": 3.84}, "sites": [["Tb", "3f", 0.4059, 0, 0], ["Pd", "1a", 0, 0, 0], ["Pd", "2d", "1/3", "2/3", 0.5], ["Zn", "3g", 0.7514, 0, 0.5]], "relaxed_in": "r²SCAN", "starting_structure": "a calculated one from the Materials Project"}, "ground_state": {"method": "r²SCAN", "program": "our DFT code", "energy_above_hull_meV_per_atom": 10, "magnetic_order_without_4f_moments": "none"}, "notes_on_the_results": {"notes": ["The plasma frequency is 3.21 eV in the ab plane and 4.70 along c, with a root mean square of 3.77. On their own k-mesh, these sums have 0.71 states per eV and atom at the Fermi level.", "The resistivity times λ is 20.1 × 10⁻¹⁶ Ω m² in the ab plane and 9.75 along c, with a harmonic mean of 14.9.", "The remaining notes are on the crystal's structure and ground state.", "The crystal lies 10 meV per atom above another structure of this formula, one built by analogy with a form of YPdZn, in space group Pnma."]}, "run_times": {"this_property": ["Our DFT code, r²SCAN single point with band energies, 2 runs (9 atoms, 360 k-points): 23 s (bands at 56 k-points) and 41 s (bands at 108 k-points) on 4 vCPUs (AMD EPYC).", "Our DFT code, r²SCAN single point with band energies, 5 runs (9 atoms, 360 k-points): from 16 s (bands at 273 k-points) to 30 s (bands at 666 k-points) on 16 vCPUs (AMD EPYC), summing to 1.8 min.", "BoltzTraP2, band interpolation and Boltzmann transport, 4 runs (9 atoms, 6 bands): from 5 s (273 irreducible k-points) to 8 s (666 irreducible k-points) on 4 vCPUs (AMD EPYC), summing to 26 s.", "Together these used 34 vCPU-minutes."]}}